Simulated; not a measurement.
{"formula": "Sr2ZnBiP", "space_group": "P2_1/m", "property": "point defect", "of": {"defect": "Al on Zn's site"}, "method": {"name": "r²SCAN+rVV10 supercell at one k-point, searched from several starting structures in PBEsol, corrected for its size, and set against HSE06's band edges", "program": "VASP 6.6.1, with our DFT code for the band edges and the permittivity, and pydefect 0.10.1 for the correction"}, "notes": ["Charges from +1 to −1 were calculated, in a supercell of 50 atoms whose images lie 11.2 Å apart. There, at one mean-value k-point, away from Γ, VASP relaxed eleven defect structures with PBEsol, and then, with r²SCAN+rVV10, the best at each charge that the defect held. A relaxation stops, often at its first step in the second functional, once it is predicted to gain under 4 meV more in the first or 8 meV in the second, and that gain is counted. One that runs out of steps may have up to 50 meV left. The size correction (after Kumagai and Oba) uses a static permittivity of 13 to 20 by axis.", "Only the nearest neighbours are listed, so longer bonds may be left out.", "The remaining notes are on the crystal's structure and ground state.", "Without spin–orbit coupling, the gap in r²SCAN+rVV10 of a compound of Pb, Bi or Po can be far wider than the real one, as it is in PbTe and Bi₂Te₃.", "With spin–orbit coupling a gap in r²SCAN+rVV10 is usually too narrow, so it needn't be nearer the real one than the gap without."], "caution": "Some of these results are doubtful; see the notes after them.", "structure": {"cell": {"a": 7.585, "b": 4.484, "c": 9.378, "beta": 106.74}, "sites": [["Sr", "2e", 0.1946, 0.25, 0.3932], ["Sr", "2e", 0.2259, 0.25, 0.9733], ["Zn", "2e", 0.5191, 0.25, 0.74], ["Bi", "2e", 0.6938, 0.25, 0.3014], ["P", "2e", 0.8286, 0.25, 0.8235]], "relaxed_in": "r²SCAN+rVV10", "starting_structure": "a calculated one from the Alexandria database"}, "values": {"host_band_gap_eV": 0.84, "stable_charges": [1, 0], "transition_levels": [{"charges": "+1/0", "above_valence_band_eV": 0.53, "below_conduction_band_eV": 0.3}], "formation_energy_with_fermi_level_at_valence_band_top_eV": {"+1": 0.57, "0": 1.1}, "formation_energy_with_fermi_level_in_mid_gap_eV": 0.99, "growth_for_these_energies": {"favours_the_defect": "most", "chemical_potentials_from_elements_at_0_K_eV": {"Al": -0.66, "Zn": -0.12}, "in_equilibrium_with": ["solid Sr₄Zn₅₁ from the Materials Project", "solid Sr₂ZnP₂ from Alexandria", "solid SrZn₂P₂ from the Materials Project", "solid Sr₃Al₂P₄ from the Materials Project"]}, "unpaired_electrons": {"+1": 0, "0": 1}}, "ground_state": {"method": "r²SCAN+rVV10", "program": "our DFT code", "energy_above_hull_meV_per_atom": 3, "magnetic_order": "none"}, "notes_on_the_results": {"notes": ["Aligned by the mean electrostatic potential, HSE06's valence-band top lies 0.18 eV below r²SCAN+rVV10's, and its conduction-band bottom 0.12 eV above r²SCAN+rVV10's, whose gap is 0.54 eV with the supercell's settings. These values leave out spin–orbit coupling, which narrows the ground state's gap by 0.14 eV. Unless it is said below, a deep level stays put while those edges move, so its depth changes by that edge's shift.", "At a charge of 0 the electron has a wide orbital made of the band's own states, so that electron's energy is counted from the conduction-band bottom, and moves with it from r²SCAN to HSE06.", "At a charge of +1, it has 1 P at 2.24 Å and 2 Bi at 2.73 Å, where Zn had 1 P at 2.25 Å and 2 Bi at 2.73 Å. At a charge of 0, with one unpaired electron, it has 1 P at 2.25 Å and 2 Bi at 2.75 Å, where Zn had 1 P at 2.25 Å and 2 Bi at 2.73 Å.", "These energies put the crystal 3 meV per atom above its competing phases of other formulas, which is within the functional's error, so it is taken as level with them, which narrows the chemical potentials' range or fixes them.", "The following capture's numbers are only for information, and aren't settled, since a carrier has a wide orbital, which so small a cell confines. At a charge of 0 the defect can capture a hole from the valence-band top, which frees 0.53 eV. The atoms then move, by 2.4 amu^½ Å in mass-weighted distance, and give 0.18 eV to phonons, so the emission peaks at 0.35 eV. Of that relaxation, 0.07 eV is the correction for the cell's size, mostly for the ions' polarisation beyond it. The motion and its forces are only those within the cell. By the forces that set off that motion, the phonons' mean energy is 22 meV, and so the Huang–Rhys factor is 8.4. That makes the band 0.15 eV wide at half its height in the cold, and 0.23 eV at 300 K. The two states' parabolas cross 0.17 eV up, which is the classical barrier to capture without light. Any error in HSE06's gap passes into these energies.", "At a charge of −1 the extra electrons spread widely from each of the search's usual starting structures that settled in PBEsol, whose conduction band lies too low. So four distorted starting structures were relaxed again at a k-point where that band lies 0.33 eV higher. The lowest structure that kept those electrons localised gave no such state back at the usual k-point, with its atoms held. A DX centre isn't ruled out.", "These further numbers aren't settled. A state at a charge of −1 isn't counted, since a carrier is too loosely held for this method to be trusted on its energy. If it is counted, then by r²SCAN+rVV10's own states, at +1, 0 and −1, (0/−1) lies 0.00 eV below the conduction-band bottom. A carrier in a wide orbital is counted from its band edge there, and moves with it from r²SCAN to HSE06. The energy of so spread an electron depends on the cell. At its one k-point, the perfect crystal's lowest empty level lies 0.02 eV above the conduction-band bottom."], "on_the_method": {"known_error": "Twenty donors' levels were 0.15 eV from measured ones on average, but the seven deeper than 0.1 eV were 0.4 off and the worst 1.4; formation energies were 0.5 eV off for Schottky and Frenkel pairs, nearly all in halides, and a like calculation of neutral oxygen vacancies was 0.8 eV off."}}, "run_times": {"this_property": ["Our DFT code, r²SCAN single point, 2 runs (10 atoms): 10 s (36 k-points) and 22 s (120 k-points) on 4 vCPUs (AMD EPYC).", "Our DFT code, r²SCAN single point with band energies (10 atoms, 72 k-points, bands at 134 k-points): 13 s on 16 vCPUs (AMD EPYC).", "Our DFT code, r²SCAN single point with band energies, 2 runs (10 atoms, 72 k-points): 16 s (bands at 16 k-points) and 16 s (bands at 15 k-points) on 4 vCPUs (AMD EPYC).", "Our DFT code, HSE06 single point with band energies (10 atoms, 50 k-points, bands at 1 k-point): 1.7 min on 16 vCPUs (AMD EPYC).", "Our DFT code, r²SCAN single point with band energies (10 atoms, 72 k-points, bands at 4 k-points): 19 s on 4 vCPUs (Intel Xeon).", "Our DFT code, r²SCAN DFPT Γ-point phonons, permittivity and Born charges with their ground state (10 atoms, 120 k-points, further k-points of its own for the field's response): 1.9 min on 16 vCPUs (AMD EPYC).", "pydefect, finite-size charge corrections, 13 runs: 2 s each on 4 vCPUs, summing to 26 s.", "Its runs, timed or not, include those on the perfect crystal, and any on an element, but not those behind its hull of competing phases."]}}